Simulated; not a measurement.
{"material": "amorphous Sn₃₉Ga₂₂Zn₂₂Al₁₇ oxide", "nominal_atomic_percent": {"Al": 6.58, "Ga": 8.51, "O": 61.32, "Sn": 15.09, "Zn": 8.51}, "how_its_cells_were_made": "The learned potential PET-MAD-S 1.6 cooled 6 melts of about 100 atoms (starting temperature 3200 to 3600 K) at 70 to 80 K/ps, with its pressure corrected to DFT's, to 45% of their starting temperature, and then to 300 K in a few ps. VASP, in r²SCAN+rVV10 without spin, then relaxed each glass's atoms and volume at 0 K. Springs kept the hot anions from pairing. So fast a quench leaves more disorder than a real glass has, and the composition may really crystallise or unmix.", "cell": "Number 2 of 6. One cell's values scatter about the glass's.", "atoms_in_the_cell": {"Al": 6, "Ga": 8, "O": 60, "Sn": 15, "Zn": 9}, "structure": {"method": "A learned potential's quench, last relaxed in r²SCAN+rVV10 by our DFT code.", "cubic_cell_side_angstrom": 10.636, "positions_angstrom": {"Al": [[5.56, 4.5, 9.82], [1.83, 6.32, 10.0], [3.26, 6.27, 5.54], [4.56, 7.03, 8.35], [0.7, 1.56, 10.31], [1.08, 1.96, 7.76]], "Ga": [[5.93, 10.38, 3.76], [8.56, 0.65, 1.43], [8.84, 0.86, 6.96], [1.67, 6.95, 1.97], [6.36, 5.36, 4.75], [2.81, 3.52, 0.94], [4.42, 8.13, 3.85], [1.24, 9.62, 7.23]], "O": [[1.05, 10.6, 0.53], [5.03, 1.45, 6.79], [5.79, 1.56, 3.94], [10.06, 1.03, 2.65], [1.04, 5.84, 8.52], [8.23, 2.31, 7.97], [10.55, 0.41, 7.72], [9.47, 4.39, 0.67], [6.81, 10.55, 1.41], [1.2, 2.64, 0.98], [8.85, 4.38, 3.28], [1.34, 8.97, 8.98], [3.5, 6.99, 2.28], [2.1, 1.2, 9.15], [5.92, 6.05, 8.91], [5.79, 7.82, 2.5], [2.84, 7.82, 4.88], [7.6, 9.62, 3.65], [9.17, 9.49, 1.08], [7.45, 6.74, 4.6], [3.37, 3.78, 2.73], [3.79, 9.36, 0.5], [7.12, 3.84, 10.42], [2.09, 4.99, 5.48], [1.49, 8.81, 2.64], [0.61, 2.3, 6.11], [5.49, 9.16, 5.25], [5.41, 3.62, 8.28], [2.2, 1.06, 3.51], [0.73, 6.24, 3.38], [9.5, 1.64, 0.09], [2.08, 5.28, 0.77], [0.2, 2.89, 9.01], [0.65, 7.92, 6.57], [4.01, 3.54, 10.22], [3.52, 6.99, 9.78], [3.76, 1.37, 1.35], [6.94, 3.83, 5.57], [8.78, 5.41, 8.66], [6.31, 4.38, 3.07], [9.63, 8.17, 4.24], [5.53, 5.57, 0.8], [9.36, 7.99, 9.23], [4.7, 6.1, 4.54], [0.46, 3.25, 3.71], [8.41, 6.68, 1.98], [8.19, 7.5, 7.03], [5.61, 8.43, 8.11], [2.58, 2.99, 7.5], [7.98, 2.4, 2.11], [7.43, 10.3, 6.81], [8.89, 1.58, 5.12], [9.87, 5.57, 5.82], [0.85, 10.18, 5.36], [6.69, 8.06, 0.02], [4.88, 0.46, 9.22], [3.19, 9.82, 7.35], [3.67, 6.2, 7.19], [0.85, 7.38, 0.4], [4.23, 9.87, 3.13]], "Sn": [[0.38, 1.25, 4.41], [8.96, 3.52, 9.44], [7.57, 8.56, 1.9], [10.0, 6.66, 7.56], [7.58, 4.85, 1.51], [9.28, 6.25, 3.94], [7.5, 2.67, 4.04], [4.77, 7.56, 0.73], [5.27, 10.14, 7.08], [2.59, 10.42, 1.97], [7.42, 7.42, 8.85], [0.92, 8.36, 4.55], [10.09, 3.0, 1.97], [10.61, 9.03, 10.41], [4.04, 2.18, 8.55]], "Zn": [[1.87, 4.56, 3.62], [3.97, 1.97, 3.29], [2.3, 4.8, 7.51], [3.03, 9.97, 9.36], [5.22, 0.36, 0.48], [7.72, 8.66, 5.46], [0.21, 4.04, 5.62], [6.54, 2.72, 7.09], [4.58, 5.26, 2.55]]}}, "density": {"method": "The volume that VASP's r²SCAN+rVV10 gave after the learned potential's quench.", "known_error": "It was 4% from the measured density (root mean square) in 45 oxide glasses and dense films.", "g_per_cm3": 5.59}, "thermal_conductivity": {"method": "Calculated by the harmonic theory of Allen and Feldman, in r²SCAN+rVV10 without spin, by our plane-wave PAW DFT code. That relaxed the cell's atoms again at its volume, to 0.003 eV/Å, and found its force constants by perturbation theory, at 500 eV and Γ. They were interpolated to 4×4×4 wavevectors, with the long-ranged forces of the Born charges. A mode's diffusivity sums its couplings to the others by the heat flux, and we gave that sum's delta function a Gaussian's standard deviation of 1.2 meV, which is four spacings of the lower half of the modes. The modes have Bose–Einstein statistics, and the structure is frozen at every temperature. Anharmonicity, the long free paths of sound waves, any electrons' heat and a film's interfaces are left out.", "known_error": "It usually reads low, and it failed its check on films. For about 55 bulk oxide glasses at room temperature, it gave a median 0.8 of the measured value, and 0.65 to 1.1 for eight in ten. About a quarter of those were measured as diffusivities, which we multiplied by our own heat capacities. For 19 oxide and nitride films the median was 0.8 too, but that range was 0.5 to 1.6, and it predicted the changes between one laboratory's films no better than assuming none. In–Zn and In–Ga–Zn oxides read 0.45 to 0.75, and no oxide of Hf or Zr could be checked. Other temperatures are nearly unchecked, and the cold values can be much lower still, as Si₃N₄'s was at 100 K.", "at_300_k_w_per_m_k": 0.807, "along_x_y_and_z_at_300_k_w_per_m_k": [0.834, 0.789, 0.798], "by_temperature_w_per_m_k": {"100 K": 0.426, "150 K": 0.577, "200 K": 0.682, "250 K": 0.755, "300 K": 0.807, "400 K": 0.872, "500 K": 0.908, "600 K": 0.929}}, "dielectric_response": {"method": "Perturbation theory in r²SCAN+rVV10 by our DFT code, on a shifted 2×2×2 mesh, with the ions' part from the harmonic modes at Γ. One soft mode can dominate that part in a cell.", "known_error": "These weren't themselves checked against measurements. In 356 oxide cells both constants were a median 2% above those of a method in VASP, whose static constant erred by about 25% against measured oxides. That one was 1.6 to 1.8 times too high for five of nine films with much La or Zr, and only 0.4 to 0.6 of the four highest measured constants, those of Nb₂O₅, SrTa₂O₆, LaLuO₃ and a bismuth borate.", "electronic_dielectric_constant": 3.83, "static_dielectric_constant": 12.5, "mean_born_charges_e": {"Al": 2.83, "Ga": 3.02, "O": -2.01, "Sn": 4.02, "Zn": 2.14}}, "run_times": ["r²SCAN+rVV10 relaxation, perturbation theory with a field and Allen–Feldman sums in our DFT code (98 atoms): 537 s on 16 vCPUs (AMD EPYC)."]}